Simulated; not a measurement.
{"formula": "Y2IrB6", "space_group": "Pbam", "property": "relaxed structure and formation energy", "method": {"name": "r²SCAN", "program": "dft", "known_error": "On alloys and other crystals with few anions or none in our tests, it missed measured formation enthalpies by 0.05 eV per atom and volumes by 1.5% on average. Its competing phases and elements may have used any of our builds. Put on one zero, their energies agreed within 0.13 meV per atom in nine of ten, but about one magnetic run in fifty ended in another state."}, "notes": ["A learned potential took the relaxation's first steps, and DFT finished it. No distortion of lower symmetry was looked for, except any that an order of spins or orbitals brings, so the crystal may be unstable against one.", "The values with spin–orbit coupling rest on a further run, with no atom moved. All the others leave it out.", "The hull is built from a list of measured and predicted phases of these elements, in the same method. Most of those were relaxed by a learned potential and then loosely by DFT, which in a few left the potential's cell as it was.", "In our tests the cohesive energies of 22 transition metals missed by 0.4 eV per atom on average, and a compound carries its elements' errors in proportion.", "The states at the Fermi level are averaged over about 0.1 eV.", "A label such as Y1 counts that element's sites, in the structure's order.", "The formation energy is relative to hcp Y (ferromagnetic in r²SCAN, unlike the real metal; the moments lower that metal by about 40 meV per Y atom), fcc Ir and α-rhombohedral B.", "Our list of phases has no other structure of this formula, so none was compared."], "structure": {"cell": {"a": 9.214, "b": 11.534, "c": 3.637}, "sites": [["Y", "4g", 0.0549, 0.1241, 0], ["Y", "4g", 0.1765, 0.4124, 0], ["Ir", "4g", 0.1388, 0.6783, 0], ["B", "4h", 0.0166, 0.2866, 0.5], ["B", "4h", 0.0527, 0.5668, 0.5], ["B", "4h", 0.1178, 0.9675, 0.5], ["B", "4h", 0.1342, 0.8146, 0.5], ["B", "4h", 0.2066, 0.233, 0.5], ["B", "4h", 0.2479, 0.5791, 0.5]], "relaxed_in": "r²SCAN", "before_relaxation": {"source": "a calculated one from the Open Quantum Materials Database", "space_group": "Pbam", "cell": {"a": 9.207, "b": 11.541, "c": 3.644}, "sites": [["Y", "4g", 0.0554, 0.1248, 0], ["Y", "4g", 0.1772, 0.4127, 0], ["Ir", "4g", 0.1385, 0.6784, 0], ["B", "4h", 0.0176, 0.2868, 0.5], ["B", "4h", 0.0526, 0.5664, 0.5], ["B", "4h", 0.1146, 0.9685, 0.5], ["B", "4h", 0.1333, 0.8151, 0.5], ["B", "4h", 0.2069, 0.2338, 0.5], ["B", "4h", 0.2483, 0.5791, 0.5]]}}, "values": {"formation_energy_eV_per_atom": -0.688, "energy_above_hull_meV_per_atom": 38, "cohesive_energy_eV_per_atom": 6.52, "band_gap_eV": 0.0, "states_at_fermi_level_per_eV_per_atom": 0.26, "unenhanced_sommerfeld_coefficient_mJ_per_K2_per_mol_of_atoms": 0.61, "density_g_per_cm3": 7.47, "volume_Å3_per_atom": 10.74, "magnetic_order": "none", "formation_energy_with_spin_orbit_eV_per_atom": -0.687, "band_gap_with_spin_orbit_eV": 0.0, "states_at_fermi_level_with_spin_orbit_per_eV_per_atom": 0.26, "dimensions_of_bonding": 3, "is_polar": false, "nearest_neighbours_Å": {"B–B": 1.74, "Ir–B": 2.35, "Y–B": 2.62}, "neighbours": {"Y1": "12 B (6 at 2.62, 4 at 2.63 and 2 at 2.64 Å), 2 Ir at 2.89 Å and 6 Y (1 at 3.04 and 5 at 3.48 to 3.64 Å)", "Y2": "14 B at 2.70 to 2.80 Å, 3 Ir (2 at 3.09 and 1 at 3.19 Å) and 5 Y (1 at 3.48, 2 at 3.51 and 2 at 3.64 Å)", "Ir": "10 B at 2.35 to 2.40 Å and 5 Y (2 at 2.89, 2 at 3.09 and 1 at 3.19 Å)", "B1, B2, B5 and B6": "3 B at 1.74 to 1.86 Å, 2 Ir at 2.35 to 2.39 Å and 4 Y at 2.62 to 2.80 Å", "B3": "2 B at 1.77 and 1.79 Å (131° apart) and 6 Y (2 at 2.63, 2 at 2.64 and 2 at 2.70 Å)", "B4": "3 B (1 at 1.74, 1 at 1.77 and 1 at 1.81 Å), 2 Ir at 2.40 Å and 4 Y (2 at 2.62 and 2 at 2.76 Å)"}, "shortest_distances_of_other_pairs_Å": {"Ir–Ir": 3.64}, "lowest_mixture_of_other_formulas": [{"formula": "YB4", "space_group": "P4/mbm", "share_of_atoms": 0.556, "formation_energy_eV_per_atom": -0.66, "structure_is_from": "the Materials Project"}, {"formula": "YIrB2", "space_group": "Pnma", "share_of_atoms": 0.444, "formation_energy_eV_per_atom": -0.808, "structure_is_from": "our own calculations"}], "energy_above_that_mixture_meV_per_atom": 38}, "notes_on_the_results": {"notes": ["No lower state came from starting with parallel or opposed spins."]}, "run_times": {"relaxation_and_ground_state": ["The learned potential PET-MAD, first guess at the structure, which DFT may not use (36 atoms): 14 s on 4 vCPUs (AMD EPYC).", "r²SCAN single point, 12 runs: from 10 s (36 atoms, 84 k-points, light settings) to 47 s (72 atoms, 54 k-points, spin-polarised, light settings) on 16 vCPUs (AMD EPYC), summing to 4.5 min.", "r²SCAN relaxation (36 atoms, 96 k-points, 6 steps): 21 s on 16 vCPUs (AMD EPYC).", "r²SCAN single point with band energies (36 atoms, 144 k-points, bands at 132 k-points): 33 s on 16 vCPUs (AMD EPYC).", "r²SCAN single point with density of states (36 atoms, 48 k-points, 384-point k-mesh for the density of states): 20 s on 16 vCPUs (AMD EPYC).", "r²SCAN+SOC single point with density of states (36 atoms, 48 k-points, 384-point k-mesh for the density of states): 65 s on 16 vCPUs (AMD EPYC).", "Together these used 1.8 vCPU-hours."]}}